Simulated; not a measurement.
{"formula": "Cs2KYBr6", "space_group": "P2_1/c", "property": "spin–orbit splittings at the band edges", "method": {"name": "r²SCAN with spin–orbit coupling", "program": "dft", "known_error": "In our tests on 11 semiconductors with no atom heavier than tellurium, r²SCAN's split-off energies were typically 5% under the measured ones (in Carrier and Wei, arXiv:cond-mat/0403409), while its gaps are usually too narrow, and its spin splittings have had only one test against measurement (Sakano et al., arXiv:1205.3005)."}, "notes": ["The bands, and so the gap, were made self-consistent with spin–orbit coupling, with no atom moved.", "The crystal has an inversion, which with time reversal keeps every level twofold, so no band's spins are split.", "The remaining notes are on the crystal's structure and ground state.", "The gap of a halide in r²SCAN+rVV10 is typically 25 to 35% too narrow, by our tests."], "structure": {"cell": {"a": 7.962, "b": 8.353, "c": 14.147, "beta": 124.52}, "sites": [["Cs", "4e", 0.271, 0.0617, 0.7512], ["K", "2a", 0, 0, 0], ["Y", "2d", 0.5, 0, 0.5], ["Br", "4e", 0.2001, 0.0076, 0.2653], ["Br", "4e", 0.2444, 0.6823, 0.0333], ["Br", "4e", 0.3509, 0.2181, 0.0323]], "relaxed_in": "r²SCAN+rVV10", "starting_structure": "a calculated one from the Alexandria database"}, "values": {"r²SCAN_gap_without_the_coupling_eV": 4.97, "r²SCAN_gap_with_the_coupling_eV": 4.89, "valence_top_at": "Γ", "conduction_bottom_at": "Γ", "valence_spin_splitting_meV": 0, "valence_spin_splitting_coefficient_α_eV_Å": 0, "conduction_spin_splitting_meV": 0, "conduction_spin_splitting_coefficient_α_eV_Å": 0}, "ground_state": {"method": "r²SCAN+rVV10", "program": "dft", "energy_above_hull_meV_per_atom": 10, "magnetic_order": "none"}, "notes_on_the_results": {"notes": ["Without the coupling, neither edge is a threefold level that lies clear of the other bands, so no split-off energy is given."]}, "run_times": {"this_property": ["r²SCAN single point (20 atoms, 18 k-points): 29 s on 4 vCPUs (Intel Xeon).", "r²SCAN single point (20 atoms, 60 k-points): 15 s on 16 vCPUs (Intel Xeon).", "r²SCAN single point with band energies, 3 runs (20 atoms, 18 k-points): from 6 s (bands at 10 k-points) to 35 s (bands at 41 k-points) on 16 vCPUs, summing to 75 s.", "r²SCAN+SOC single point with band energies (20 atoms, 18 k-points, with a search for the band edges over many further k-points): 17 s on 16 vCPUs (AMD EPYC).", "Together these used 30 vCPU-minutes."]}}